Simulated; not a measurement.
{"formula": "Y2I2Cl", "space_group": "C2/m", "property": "refractive index and optical absorption", "method": {"name": "r²SCAN+rVV10 by independent particles, moved to HSE06's gap, without excitons, local fields, phonons or spin–orbit coupling", "program": "dft", "known_error": "In our tests on 54 crystals with direct gaps over 1.2 eV, it missed the refractive index measured below the gap by 3% on average, while Abbe numbers were about a quarter too high, and absorption near the edge was often only half the measured."}, "notes": ["Local fields would lower the index and the absorption most for light polarised perpendicular to its layers. In our tests on four layered semiconductors, that index less the one within the layers was 0.2 to 0.6 too high, so a large birefringence may be half the real one, and a small one many times too small or of the wrong sign. If p, d or f levels of I form a band edge, spin–orbit coupling mixes them, which can brighten a weak or forbidden transition, though not one that parity forbids.", "Coordinates of k are in the reciprocal axes of the conventional cell."], "caution": "The crystal's structure or ground state is in some doubt; see the notes after the results.", "structure": {"cell": {"a": 17.116, "b": 4, "c": 12.001, "beta": 123.98}, "sites": [["Y", "4i", 0.081, 0, 0.4664], ["Y", "4i", 0.3659, 0, 0.2262], ["I", "4i", 0.1448, 0, 0.9866], ["I", "4i", 0.2548, 0, 0.3591], ["Cl", "4i", 0.4568, 0, 0.7141]], "relaxed_in": "r²SCAN+rVV10", "starting_structure": "a calculated one from the Open Quantum Materials Database"}, "values": {"refractive_index_at_long_wavelengths": 2.76, "electronic_permittivity": 7.6, "refractive_index_at_589_nm": 2.13, "refractive_index_at_589_nm_by_polarisation": {"along b": 1.98, "perpendicular to the bc plane": 2.11, "along c": 2.68}, "birefringence_at_long_wavelengths": 0.276, "birefringence_at_589_nm": 0.7, "abbe_number": null, "onset_of_direct_absorption_at_1_per_μm_eV": 1.19, "onset_above_band_gap_eV": 0.22, "onset_of_direct_absorption_at_10_per_μm_eV": 1.29, "direct_absorption_at_589_nm_per_μm": 34, "efficiency_of_an_ideal_solar_cell_0.5_μm_thick_by_direct_absorption_percent": 25.6}, "ground_state": {"method": "r²SCAN+rVV10", "program": "dft", "energy_above_hull_meV_per_atom": 41, "magnetic_order": "none"}, "notes_on_the_results": {"notes": ["Every transition is moved up by 0.34 eV, which makes the least direct gap 1.15 eV, as in HSE06. The band gap in HSE06 is 0.98 eV, and without phonons nothing is absorbed between the two.", "The transition across r²SCAN+rVV10's least direct gap, at a point near k = (0, 0.38, 0), is weak: its Kane energy 2|p|²/m is 0.02 eV, as a mean over polarisations. No transition at that point up to 3.0 eV higher has a mean Kane energy of 1 eV.", "The polarisations' onsets lie close together: their spread, from where one reaches 1 per μm to where all do, is 0.05 eV.", "Up to 8 eV, the mean ε₂, smoothed by 0.1 eV, has peaks of 7.1 at 2.0 eV, 5.4 at 5.8 eV and 5.1 at 6.8 eV.", "Light of 589 nm lies above the direct gap, so the index there is the real part of a complex one, which we haven't tested and which can change fast with the wavelength. The mean index doesn't rise from 656 nm to 486, where it is 2.81 and 1.82, so it has no Abbe number.", "Sunlight (AM1.5G) offers 49.5 mA/cm² above the band gap of 0.98 eV, of which a film 500 nm thick on a mirror, with no reflection at its front, absorbs 40.7 by direct transitions. With only the radiative loss of a perfect absorber with that gap, a film's efficiency would be 25.6%.", "The onsets share the error of HSE06's gap. In our tests on 27 semiconductors to which it gave under 1 eV, HSE06 missed the measured gap by 0.2 eV on average.", "The remaining notes are on the crystal's structure and ground state.", "At its size, the gap in r²SCAN+rVV10 is typically 20 to 40% too narrow, by our tests, and can be under half the real one."]}, "run_times": {"this_property": ["HSE06 single point with band energies (10 atoms, 54 k-points, bands at 7 k-points): 37 s on 16 vCPUs (Intel Xeon).", "r²SCAN+rVV10 single point with independent-particle optics (10 atoms, 108 k-points, 142 bands, k·p interpolation between the k-points): 2.4 min on 4 vCPUs (Intel Xeon).", "r²SCAN+rVV10 single point with independent-particle optics (10 atoms, 108 k-points, 1 k-point for the optics, 37 empty bands): 17 s on 16 vCPUs (Intel Xeon).", "Together these used 24 vCPU-minutes."]}}